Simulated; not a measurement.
{"formula": "La6Co2Ir", "space_group": "P-31m", "property": "electric field gradients and quadrupole couplings", "method": {"name": "r²SCAN+rVV10", "program": "dft", "known_error": "These runs use the DFT code's usual PAW data, as the ground state did."}, "notes": ["The gradients are for atoms at rest. Vzz is the tensor's principal value of largest size. A coupling is the size of eQVzz/h, for the isotope's tabulated quadrupole moment Q (Stone, IAEA, INDC(NDS)-0833, 2021).", "Spin–orbit coupling is left out, which can move the gradients at and beside Ir. In our tests it moved some heavy elements' by next to nothing, and Bi's in Bi₂Se₃ by over half.", "The gradients are those of the magnetic state, whose order, uneven filling of the orbitals or slight distortion can give a site a gradient or an asymmetry that the structure's symmetry forbids. Where it makes a site's atoms differ, the largest is given. An NQR line leaves out the hyperfine field of that order, which would split it.", "The remaining notes are on the crystal's structure and ground state.", "r²SCAN puts the magnetic metals Cr, Fe and Co too low in energy beside many of their compounds, so one that has been made can seem unstable, most of all where that element is among its competing phases."], "caution": "Some of these results are doubtful; see the notes after them.", "values": {"sites": {"La": {"Vzz_1e21_V_per_m2": 3.51, "asymmetry": 0.81, "isotope": "139La", "quadrupole_coupling_size_MHz": 17.5, "highest_NQR_line_MHz": 3.48}, "Co": {"Vzz_1e21_V_per_m2": 0.01}, "Ir": {"Vzz_1e21_V_per_m2": -4.63, "asymmetry": 0.0, "Vzz_axis": "along c", "isotope": "191Ir", "quadrupole_coupling_size_MHz": 91.4, "highest_NQR_line_MHz": 45.7}}}, "structure": {"cell": {"a": 7.095, "c": 6.557}, "sites": [["La", "6k", 0.3433, 0, 0.2244], ["Co", "2c", "1/3", "2/3", 0], ["Ir", "1a", 0, 0, 0]], "relaxed_in": "r²SCAN+rVV10", "starting_structure": "a calculated one from the Alexandria database"}, "ground_state": {"method": "r²SCAN+rVV10", "program": "dft", "energy_above_hull_meV_per_atom": 118, "magnetic_order": "ferromagnetic", "kind_of_order_is_decided_in_this_method": false}, "notes_on_the_results": {"notes": ["By Löwdin's projections in the DFT code, Ir's d orbitals hold 8.10 electrons, and dxy + dx²−y² − (dxz + dyz)/2 − dz² is −0.04, with z along the axis of Vzz. These counts move charge from anions to cations, so they compare only between sites with like neighbours, and to about 0.03 electron. A positive imbalance makes Vzz more positive, but uneven p orbitals, which aren't counted, often outweigh it.", "The gradient at Ir is less sure than the known error says.", "At La and Co, a coarser mesh of k-points may change the gradient by up to a quarter, or by 0.04 × 10²¹ V/m² where it is small.", "At Co the asymmetry comes out as 0.00, and 59Co's coupling and highest NQR line as 0.149 and 0.032 MHz. Only Vzz is given as a value, and it shows only that the gradient is near zero, since in a metal so small a one may be mostly the k-mesh's noise.", "Where the asymmetry is near 1, Vzz's sign and axis say little.", "The remaining notes are on the crystal's structure and ground state.", "The magnetic order is undecided, since no order with opposed spins was tried. DFT often gives a metal weak moments that the real one lacks, so this one's may not be real."]}, "run_times": {"this_property": ["r²SCAN+rVV10 single point with electric field gradients (9 atoms, 1,872 k-points, spin-polarised): 6.7 min on 16 vCPUs (Intel Xeon).", "r²SCAN+rVV10 single point with electric field gradients on a coarser k-mesh as a check (9 atoms, 768 k-points, spin-polarised): 15 min on 4 vCPUs (Intel Xeon).", "r²SCAN+rVV10 single point, 2 runs (9 atoms, 392 k-points, spin-polarised): 53 to 70 s each on 16 vCPUs (AMD EPYC).", "Together these used 3.4 vCPU-hours."]}}